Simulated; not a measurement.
{"molecule": "Ti(SiCl3)Cl3", "what": "How trichloro(trichlorosilyl)titanium ionises, takes up an electron and breaks into ions, in the gas", "formula": "Cl6SiTi", "ligands": {"SiCl3": "trichlorosilyl"}, "about": "Each species is calculated as one molecule in vacuum, in its lowest form found. Molecules are chosen to fill series, and some have never been made.", "series": ["The ions of M(SiCl3)Cl3, in the gas", "The ions of TiCl3X, in the gas", "Ions by the loss of SiCl3 from M(SiCl3)Cl3, in the gas", "Ions by the loss of X from TiCl3X, in the gas", "Ions by the loss of Cl from M(SiCl3)Cl3, in the gas", "Ions by the loss of Cl from TiCl3X, in the gas"], "method": {"program": "PySCF 2.15.1, with density fitting. Our own code converges most of its orbitals, by direct minimisation, moves the atoms, and does some of its sums in a faster order.", "structures": "Relaxed in ωB97X-D3(BJ) and def2-TZVP (def2-SVP on C and H past 12 atoms), with core potentials beyond Kr, and with diffuse s and p functions for an anion. Differences of its forces gave the harmonic vibrations. Hirshfeld's charges and spins rest on spherical, spin-restricted Hartree–Fock atoms in their ground configurations, with fractional fillings.", "search": "A neutral's shapes, conformers and spins were searched with the learned potential OrbMol-v2, and then with DFT. Each ion was relaxed in its likely spins, first in def2-SVP, from the neutral's structure, from forms that the potential proposed and, with up to 8 atoms, from stretched and bent ones. It's the lowest form that any start reached, even if its bonds changed. Other isomers weren't searched for, and may lie lower. For Ti(SiCl3)Cl2⁻, a low form with other bonds that the search had passed over was then tried in ωB97M-V. Whatever its spin, such a further form is given only if, with the shared terms, it's over 0.05 eV below the first in ωB97M-V, and below it in another functional too.", "energies": "Differences of single points on those structures, with all electrons and scalar relativity (X2C), in x2c-TZVPPall with diffuse s, p and d functions (on H, x2c-TZVPall with a diffuse s). Each electronic state is the lowest found in ωB97X-D3(BJ), and the other methods start from it. Open shells are unrestricted, and so is a singlet where that was found to lower it. The main method is ωB97M-V, whose VV10 term is added after convergence, and B2GP-PLYP is a double hybrid. Each species has the spin that is lowest in ωB97M-V, unless all three other functionals put another lower. PBE0, and r²SCAN more so, tend to spread a hole or an extra electron too widely, which makes such ions too stable. An anion counts only if it holds its electron, in ωB97M-V and at its own structure, since the energy of one that doesn't depends on the basis.", "shared_terms": "Every method's value includes the same spin–orbit shift, from two-component X2C with Boettger's screening, in a split-valence basis, with 30% exact and 70% non-collinear Slater exchange, whose spin part is scaled where a transition metal's spin would otherwise change. In tests that scaling itself lowered a state by up to 0.14 eV (2% of an ionisation energy), and which states had it isn't recorded. The shift can also miss much of a degenerate level's lowering, which matters most in small radicals of heavy metals. Adiabatic values and thresholds are for 0 K, with the same unscaled zero-point energies. Vertical ones have none. An affinity is positive where the anion lies below the neutral.", "neutrals_whose_search_was_refined_in_PBE0-D3(BJ)_in_dft": ["Ti(SiCl3)Cl3", "TiCl3", "SiCl3"]}, "checks_against_measurements": ["On 24 measured vertical ionisation energies of transition metals' compounds (d⁰ and d¹⁰ halides and oxides, metallocenes and two carbonyls), ωB97M-V is off by a mean of 0.22 eV (2.3%), which passes the limit of 5% that was set beforehand, as do its trends. It had no case like this one, so this counts as unchecked.", "On 23 measured adiabatic ionisation energies of transition metals' compounds (small oxides, carbonyls, Cp compounds and three monofluorides), ωB97M-V is off by a mean of 0.22 eV (2.9%), which passes the limit of 5% that was set beforehand, as do its trends. It had no case like this one, so this counts as unchecked.", "On 36 measured adiabatic electron affinities of transition metals' compounds (mostly oxides and carbonyls, with only two halides), ωB97M-V is off by a mean of 0.20 eV (9.8%), which passes the limit of 12% that was set beforehand, as do its trends. It had no case like this one, so this counts as unchecked.", "On 14 measured vertical detachment energies (two thirds of them of metal halides' closed-shell anions), ωB97M-V is off by a mean of 0.13 eV (2.7%), but that is too few to judge. It gave no value for 1 more. Its mean signed error is -2.0%, and its largest is 0.22 eV. Its differences between related molecules are 17% off, and 5 of the 5 that are clearly not zero have the right sign. The other methods' mean errors are PBE0-D3(BJ) 11.1% on 14, r²SCAN-D4 15.0% on 14, B2GP-PLYP-D3(BJ) 5.4% on 14, CCSD(T) 1.2% on 14.", "On 16 measured thresholds of dissociative ionisation (of halomethanes, three hydrides and three carbonyls), ωB97M-V is off by a mean of 0.25 eV (2.1%), which passes the limit of 3% that was set beforehand, as do its trends. It had no case like this one, so this counts as unchecked.", "Vertical affinities and the other thresholds have no check of their own."], "check_of_the_search": "120 of these molecules, of up to 25 atoms, were drawn at random and calculated again from other starts, with twice the search. Of 63 main-group ones, 59 kept their ionisation energies and adiabatic affinity within 0.05 eV (about 0.5% of an ionisation energy), and in 1 a value changed by over 0.2 eV or only one search found the ion. Of 57 with a transition metal, 54 kept their ionisation energies and adiabatic affinity within 0.05 eV (about 0.5% of an ionisation energy), and in none a value changed by over 0.2 eV or only one search found the ion.", "check_in_a_second_code": "Psi4 1.11 repeated ωB97M-V's single points for 56 small molecules drawn at random, from its own first guess and with no search for the electronic state. Of 99 adiabatic ionisation energies and affinities, 88 agree within 0.02 eV (about 0.2% of an ionisation energy, or 1% of an affinity), and 9 differ by over 0.1 eV. In 8 of those Psi4's total energies are the higher, as they would be if it stopped in a higher state. The median difference is 0.3 meV. ", "doubts": ["For 53 smaller compounds of Ti(IV), ωB97M-V's adiabatic affinities were a median 0.24 eV (14%) above CCSD(T)'s, its covalent bond energies 0.31 eV (8%) below, and its thresholds of attachment 0.37 eV (15%) below. The double hybrid's medians were within about 0.1 eV.", "Some of these results are doubtful; see the notes after them."], "ionisation": {"vertical_ionisation_energy": {"eV": {"ωB97M-V": 9.91, "PBE0-D3(BJ)": 9.66, "r²SCAN-D4": 9.45, "B2GP-PLYP-D3(BJ)": 9.77}, "agreement": "They agree on its sign, and span 0.46 eV (5% of ωB97M-V's).", "of_which_eV": {"spin–orbit": 0.0}}, "adiabatic_ionisation_energy": {"the_ion_is": "rearranged", "eV": {"ωB97M-V": 7.4, "PBE0-D3(BJ)": 7.56, "r²SCAN-D4": 7.79, "B2GP-PLYP-D3(BJ)": 7.76}, "agreement": "They agree on its sign, and span 0.39 eV (5% of ωB97M-V's).", "of_which_eV": {"zero-point": 0.02, "spin–orbit": 0.0}}, "the_ion's_relaxation_from_the_neutral's_structure_in_ωB97M-V_eV": -2.53, "the_orbital_that_is_emptied_in_ωB97M-V": {"percent_on": {"Ti 3d": 36, "Cl 3p": 36, "Si 3p": 13, "Si 3s": 6, "Ti 4s": 5, "beyond the free atoms' filled and partly filled shells": 5}, "rms_radius_Å": 2.0, "without_that_electron_it_is_a": "doublet"}, "notes": ["Ti(SiCl3)Cl3⁺ has 1 new Ti–Cl contact at a bonding distance (2.48 Å) and 1 new Si–Cl contact at a bonding distance (2.09 Å).", "A spectrum is unlikely to show the adiabatic value, since that form is so unlike the neutral, and a barrier may lie between them."]}, "attachment": {"vertical_electron_affinity": {"eV": {"ωB97M-V": 2.73, "PBE0-D3(BJ)": 2.61, "r²SCAN-D4": 2.3, "B2GP-PLYP-D3(BJ)": 2.38}, "agreement": "They agree on its sign, and span 0.43 eV (16% of ωB97M-V's).", "of_which_eV": {"spin–orbit": 0.0}}, "adiabatic_electron_affinity": {"eV": {"ωB97M-V": 3.43, "PBE0-D3(BJ)": 3.25, "r²SCAN-D4": 2.98, "B2GP-PLYP-D3(BJ)": 3.02}, "agreement": "They agree on its sign, and span 0.45 eV (13% of ωB97M-V's).", "of_which_eV": {"zero-point": 0.04, "spin–orbit": 0.0}}, "anion's_vertical_detachment_energy": {"eV": {"ωB97M-V": 3.87, "PBE0-D3(BJ)": 3.66, "r²SCAN-D4": 3.27, "B2GP-PLYP-D3(BJ)": 3.42}, "agreement": "They agree on its sign, and span 0.60 eV (16% of ωB97M-V's).", "of_which_eV": {"spin–orbit": 0.0}}, "the_ion's_relaxation_from_the_neutral's_structure_in_ωB97M-V_eV": -0.65, "the_extra_electron's_orbital_in_the_relaxed_anion_in_ωB97M-V": {"percent_on": {"Ti 3d": 80, "Cl 3p": 14, "beyond the free atoms' filled and partly filled shells": 7}, "rms_radius_Å": 1.3, "without_that_electron_it_is_a": "singlet"}}, "breaking": {"a_threshold_is": "The least energy that an electron has to bring, for two parts at rest in their lowest forms. An ion can appear later than that, since no barrier or rate of breaking is calculated, and attachment happens only at the molecule's resonances, which aren't calculated either. A negative threshold means that the step gives out energy. To break a bond into neutrals or an ion pair, an electron usually has to excite the molecule first, which can take several eV more than the energy given. Only the breaks that are listed were calculated, and another, such as one within a ligand or the loss of H2 or HX, may need less.", "breaks": [{"parts": [{"species": "TiCl3", "name": "titanium trichloride", "spins": {"TiCl3": "doublet", "TiCl3⁺": "singlet", "TiCl3⁻": "triplet"}, "in_ωB97M-V_eV": {"adiabatic ionisation energy": 9.18, "adiabatic electron affinity": 2.18}}, {"species": "SiCl3", "name": "silicon trichloride", "spins": {"SiCl3": "doublet", "SiCl3⁺": "singlet", "SiCl3⁻": "singlet"}, "in_ωB97M-V_eV": {"adiabatic ionisation energy": 7.75, "adiabatic electron affinity": 3.03}}], "thresholds": [{"bond dissociation energy at 0 K": "Ti(SiCl3)Cl3 → TiCl3 + SiCl3", "eV": {"ωB97M-V": 1.65, "PBE0-D3(BJ)": 1.69, "r²SCAN-D4": 1.79, "B2GP-PLYP-D3(BJ)": 2.0}, "agreement": "They agree on its sign, and span 0.35 eV (21% of ωB97M-V's).", "of_which_eV": {"zero-point": -0.05, "spin–orbit": 0.0}}, {"dissociative ionisation": "e⁻ + Ti(SiCl3)Cl3 → TiCl3⁺ + SiCl3 + 2 e⁻", "eV": {"ωB97M-V": 10.83, "PBE0-D3(BJ)": 10.66, "r²SCAN-D4": 10.46, "B2GP-PLYP-D3(BJ)": 10.76}, "agreement": "They agree on its sign, and span 0.37 eV (3% of ωB97M-V's).", "of_which_eV": {"zero-point": -0.03, "spin–orbit": 0.0}, "dissociation_energy_of_Ti(SiCl3)Cl3⁺_into_these_in_ωB97M-V_eV": 3.43}, {"dissociative ionisation": "e⁻ + Ti(SiCl3)Cl3 → TiCl3 + SiCl3⁺ + 2 e⁻", "eV": {"ωB97M-V": 9.41, "PBE0-D3(BJ)": 9.64, "r²SCAN-D4": 9.77, "B2GP-PLYP-D3(BJ)": 9.83}, "agreement": "They agree on its sign, and span 0.42 eV (4% of ωB97M-V's).", "of_which_eV": {"zero-point": -0.03, "spin–orbit": 0.0}, "dissociation_energy_of_Ti(SiCl3)Cl3⁺_into_these_in_ωB97M-V_eV": 2.0}, {"dissociative attachment": "e⁻ + Ti(SiCl3)Cl3 → TiCl3⁻ + SiCl3", "eV": {"ωB97M-V": -0.53, "PBE0-D3(BJ)": -0.35, "r²SCAN-D4": -0.05, "B2GP-PLYP-D3(BJ)": 0.0}, "agreement": "They leave its sign open, as one is within 0.05 eV of zero, and span 0.53 eV (100% of ωB97M-V's).", "of_which_eV": {"zero-point": -0.07, "spin–orbit": 0.0}, "dissociation_energy_of_Ti(SiCl3)Cl3⁻_into_these_in_ωB97M-V_eV": 2.9}, {"dissociative attachment": "e⁻ + Ti(SiCl3)Cl3 → TiCl3 + SiCl3⁻", "eV": {"ωB97M-V": -1.37, "PBE0-D3(BJ)": -1.11, "r²SCAN-D4": -0.9, "B2GP-PLYP-D3(BJ)": -0.85}, "agreement": "They agree on its sign, and span 0.52 eV (38% of ωB97M-V's).", "of_which_eV": {"zero-point": -0.08, "spin–orbit": 0.0}, "dissociation_energy_of_Ti(SiCl3)Cl3⁻_into_these_in_ωB97M-V_eV": 2.05}, {"ion pair": "e⁻ + Ti(SiCl3)Cl3 → TiCl3⁻ + SiCl3⁺ + e⁻", "eV": {"ωB97M-V": 7.23, "PBE0-D3(BJ)": 7.6, "r²SCAN-D4": 7.93, "B2GP-PLYP-D3(BJ)": 7.83}, "agreement": "They agree on its sign, and span 0.70 eV (10% of ωB97M-V's).", "of_which_eV": {"zero-point": -0.05, "spin–orbit": 0.0}}]}, {"parts": [{"species": "Ti(SiCl3)Cl2", "name": "dichloro(trichlorosilyl)titanium", "spins": {"Ti(SiCl3)Cl2": "doublet", "Ti(SiCl3)Cl2⁺": "singlet", "Ti(SiCl3)Cl2⁻": "triplet"}, "in_ωB97M-V_eV": {"adiabatic ionisation energy": 8.06, "adiabatic electron affinity": 2.49}, "notes": ["Ti(SiCl3)Cl2 has 1 further Ti–Cl contact at a bonding distance (2.42 Å)."]}, {"species": "Cl", "name": "chlorine atom", "spins": {"Cl": "doublet", "Cl⁺": "triplet", "Cl⁻": "singlet"}, "in_ωB97M-V_eV": {"adiabatic ionisation energy": 12.99, "adiabatic electron affinity": 3.59}}], "thresholds": [{"bond dissociation energy at 0 K": "Ti(SiCl3)Cl3 → Ti(SiCl3)Cl2 + Cl", "eV": {"ωB97M-V": 3.58, "PBE0-D3(BJ)": 3.69, "r²SCAN-D4": 3.98, "B2GP-PLYP-D3(BJ)": 3.92}, "agreement": "They agree on its sign, and span 0.40 eV (11% of ωB97M-V's).", "of_which_eV": {"zero-point": -0.06, "spin–orbit": -0.04}}, {"dissociative ionisation": "e⁻ + Ti(SiCl3)Cl3 → Ti(SiCl3)Cl2⁺ + Cl + 2 e⁻", "eV": {"ωB97M-V": 11.63, "PBE0-D3(BJ)": 11.62, "r²SCAN-D4": 11.65, "B2GP-PLYP-D3(BJ)": 11.6}, "agreement": "They agree on its sign, and span 0.05 eV (0% of ωB97M-V's).", "of_which_eV": {"zero-point": -0.03, "spin–orbit": -0.04}, "dissociation_energy_of_Ti(SiCl3)Cl3⁺_into_these_in_ωB97M-V_eV": 4.23}, {"dissociative ionisation": "e⁻ + Ti(SiCl3)Cl3 → Ti(SiCl3)Cl2 + Cl⁺ + 2 e⁻", "eV": {"ωB97M-V": 16.56, "PBE0-D3(BJ)": 16.66, "r²SCAN-D4": 17.01, "B2GP-PLYP-D3(BJ)": 16.8}, "agreement": "They agree on its sign, and span 0.45 eV (3% of ωB97M-V's).", "of_which_eV": {"zero-point": -0.06, "spin–orbit": -0.01}, "dissociation_energy_of_Ti(SiCl3)Cl3⁺_into_these_in_ωB97M-V_eV": 9.16}, {"dissociative attachment": "e⁻ + Ti(SiCl3)Cl3 → Ti(SiCl3)Cl2⁻ + Cl", "eV": {"ωB97M-V": 1.09, "PBE0-D3(BJ)": 1.36, "r²SCAN-D4": 1.75, "B2GP-PLYP-D3(BJ)": 1.69}, "agreement": "They agree on its sign, and span 0.66 eV (61% of ωB97M-V's).", "of_which_eV": {"zero-point": -0.09, "spin–orbit": -0.04}, "dissociation_energy_of_Ti(SiCl3)Cl3⁻_into_these_in_ωB97M-V_eV": 4.51}, {"dissociative attachment": "e⁻ + Ti(SiCl3)Cl3 → Ti(SiCl3)Cl2 + Cl⁻", "eV": {"ωB97M-V": -0.01, "PBE0-D3(BJ)": 0.17, "r²SCAN-D4": 0.41, "B2GP-PLYP-D3(BJ)": 0.41}, "agreement": "They leave its sign open, as one is within 0.05 eV of zero, and span 0.42 eV.", "of_which_eV": {"zero-point": -0.06, "spin–orbit": 0.0}, "dissociation_energy_of_Ti(SiCl3)Cl3⁻_into_these_in_ωB97M-V_eV": 3.42}, {"ion pair": "e⁻ + Ti(SiCl3)Cl3 → Ti(SiCl3)Cl2⁺ + Cl⁻ + e⁻", "eV": {"ωB97M-V": 8.05, "PBE0-D3(BJ)": 8.1, "r²SCAN-D4": 8.08, "B2GP-PLYP-D3(BJ)": 8.09}, "agreement": "They agree on its sign, and span 0.05 eV (1% of ωB97M-V's).", "of_which_eV": {"zero-point": -0.03, "spin–orbit": 0.0}}]}], "notes": ["In ωB97M-V the lowest dissociative ionisation here is e⁻ + Ti(SiCl3)Cl3 → TiCl3 + SiCl3⁺ + 2 e⁻, at 9.41 eV. It's the lowest in the other methods too.", "In ωB97M-V the lowest dissociative attachment here is e⁻ + Ti(SiCl3)Cl3 → TiCl3 + SiCl3⁻, at -1.37 eV. It's the lowest in the other methods too."]}, "structures": [{"species": "Ti(SiCl3)Cl3", "spin": "singlet", "in_ωB97X-D3(BJ)": {"parts": [{"part": "Ti", "count": 1, "Hirshfeld_charge_e": 0.35}, {"part": "SiCl3", "count": 1, "distances_Å": {"Ti–Si": 2.498}, "Hirshfeld_charge_e": -0.04}, {"part": "Cl", "count": 3, "distances_Å": {"Ti–Cl": 2.16}, "Hirshfeld_charge_e": -0.1}], "angles_degrees": {"Cl–Ti–Cl": [119], "Cl–Ti–Si": [97]}, "zero_point_energy_eV": 0.294, "harmonic_wavenumbers_cm⁻¹": "37 53 54 70 90 90 106 108 179 180 189 349 396 536 536 553 607 608", "atoms_Å": "Ti 0.000 0.000 0.000; Cl -0.964 -3.591 -0.118; Si -1.533 -1.780 -0.848; Cl -1.474 -1.837 -2.879; Cl -3.439 -1.396 -0.252; Cl -0.388 -0.313 2.102; Cl -0.966 1.654 -0.999; Cl 1.813 -0.809 -0.850"}}, {"species": "Ti(SiCl3)Cl3⁺", "spin": "doublet", "⟨S²⟩_in_ωB97M-V": 0.75, "starts_relaxed": {"by the learned potential": 20, "by DFT": 9}, "in_ωB97X-D3(BJ)": {"parts": [{"part": "Ti", "count": 1, "Hirshfeld_charge_e": 0.44, "Hirshfeld_spin": 0.95}, {"part": "SiCl3", "count": 1, "distances_Å": {"Ti–Si": 3.254}, "Hirshfeld_charge_e": 0.6, "Hirshfeld_spin": 0.04}, {"part": "Cl", "count": 2, "distances_Å": {"Ti–Cl": 2.153}, "Hirshfeld_charge_e": -0.08, "Hirshfeld_spin": -0.01}, {"part": "Cl", "count": 1, "distances_Å": {"Ti–Cl": 2.484}, "Hirshfeld_charge_e": 0.11, "Hirshfeld_spin": 0.02}], "angles_degrees": {"Cl–Ti–Cl": [109, 110, 128], "Cl–Ti–Si": [40, 115, 116]}, "zero_point_energy_eV": 0.313, "harmonic_wavenumbers_cm⁻¹": "11 47 66 73 75 138 140 188 208 220 269 286 419 467 533 554 636 722", "atoms_Å": "Ti 0.000 0.000 0.000; Cl -1.744 -1.503 -0.931; Si -2.691 0.130 -1.825; Cl -2.645 -0.061 -3.786; Cl -4.461 0.408 -1.004; Cl -0.316 0.241 2.116; Cl -1.389 1.651 -1.231; Cl 1.853 -0.317 -1.049"}}, {"species": "Ti(SiCl3)Cl3⁻", "spin": "doublet", "⟨S²⟩_in_ωB97M-V": 0.75, "starts_relaxed": {"by the learned potential": 20, "by DFT": 8}, "in_ωB97X-D3(BJ)": {"parts": [{"part": "Ti", "count": 1, "Hirshfeld_charge_e": 0.23, "Hirshfeld_spin": 0.9}, {"part": "SiCl3", "count": 1, "distances_Å": {"Ti–Si": 2.559}, "Hirshfeld_charge_e": -0.41, "Hirshfeld_spin": 0.03}, {"part": "Cl", "count": 1, "distances_Å": {"Ti–Cl": 2.264}, "Hirshfeld_charge_e": -0.28, "Hirshfeld_spin": 0.03}, {"part": "Cl", "count": 1, "distances_Å": {"Ti–Cl": 2.245}, "Hirshfeld_charge_e": -0.24, "Hirshfeld_spin": 0.0}, {"part": "Cl", "count": 1, "distances_Å": {"Ti–Cl": 2.274}, "Hirshfeld_charge_e": -0.29, "Hirshfeld_spin": 0.04}], "angles_degrees": {"Cl–Ti–Cl": [110, 117, 122], "Cl–Ti–Si": [99, 101, 105]}, "zero_point_energy_eV": 0.252, "harmonic_wavenumbers_cm⁻¹": "7 21 39 44 73 83 97 103 174 177 187 298 350 386 452 516 520 544", "atoms_Å": "Ti 0.000 0.000 0.000; Cl -1.184 -3.718 -0.189; Si -1.635 -1.784 -0.833; Cl -1.776 -1.990 -2.908; Cl -3.630 -1.541 -0.255; Cl -0.125 -0.295 2.241; Cl -0.912 1.787 -1.008; Cl 2.035 -0.683 -0.751"}}], "notes_on_the_results": {"doubts": ["ωB97M-V lies 0.37 eV outside the other functionals' range for e⁻ + Ti(SiCl3)Cl3 → TiCl3⁻ + SiCl3⁺ + e⁻, so the main value is unsure. In smaller compounds of transition metals where it did so, CCSD(T) usually lay towards the others.", "The methods disagree on the spin of Ti(SiCl3)Cl2⁺: the triplet is lower in ωB97M-V, by up to 0.05 eV. The relaxed Ti(SiCl3)Cl2⁺ is taken as the singlet in every method."]}, "run_times": ["ωB97X-D3(BJ) relaxations of a neutral species, with its vibrations, and its single points in four functionals and with spin–orbit coupling, and its ions at that structure, its Hartree–Fock orbitals and its dipole in small fields, in PySCF, 2 runs (7 to 8 atoms): 1,157 to 2,371 s each on 8 vCPUs (AMD EPYC).", "search over the ions' shapes, conformers and spins, with the learned potential OrbMol-v2, 4 runs (4 to 8 atoms): 15 to 41 s each on 4 vCPUs (AMD EPYC).", "ωB97X-D3(BJ) relaxations of a cation, with its vibrations, and its single points in four functionals and with spin–orbit coupling, in PySCF, 2 runs (7 to 8 atoms): 2,839 to 3,616 s each on 8 vCPUs (AMD EPYC, Intel Xeon).", "ωB97X-D3(BJ) relaxations of an anion, with its vibrations, and its single points in four functionals and with spin–orbit coupling, in PySCF, 2 runs (7 to 8 atoms): 2,798 to 3,964 s each on 8 vCPUs (AMD EPYC).", "ωB97X-D3(BJ) relaxations of a neutral species, with its vibrations, and its single points in four functionals and with spin–orbit coupling, and its ions at that structure, its Hartree–Fock orbitals and its dipole in small fields, in PySCF, 3 runs (1 to 4 atoms): 20 to 705 s each on 4 vCPUs (AMD EPYC).", "ωB97X-D3(BJ) relaxations of a cation, with its vibrations, and its single points in four functionals and with spin–orbit coupling, in PySCF, 3 runs (1 to 4 atoms): 14 to 594 s each on 4 vCPUs (AMD EPYC).", "ωB97X-D3(BJ) relaxations of an anion, with its vibrations, and its single points in four functionals and with spin–orbit coupling, in PySCF, 4 runs (1 to 7 atoms): 13 to 1,215 s each on 4 vCPUs (AMD EPYC).", "search over shapes, conformers and spins, with the learned potential OrbMol-v2 (7 atoms): 19 s on 4 vCPUs (AMD EPYC)."]}